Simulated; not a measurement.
{"material": "V₃Pt on Si(110)", "family": "metallic compounds on silicon and germanium", "design": {"semiconductor": "Si", "face": "(110)", "contact": "V3Pt"}, "name": "V₃Pt on Si(110)", "semiconductor": "Si", "semiconductor_face": "(110)", "contact": "V3Pt", "contact_structure": "relaxed from COD 1538794", "contact_space_group": "Pm-3n", "spin": "none, so any magnetic order is left out", "terminating_element": null, "segregated_element": null, "method": "Periodic cells of alternating semiconductor and contact, each with two interfaces and its own orientation of the contact, which takes the strain. The learned potential PET-MAD chose each cell's endings and arrangement. Our DFT code then relaxed all but the semiconductor's middle in r²SCAN (PAW, 480 eV). A barrier joins r²SCAN's Fermi level to the bulk's HSE06 band edges through the electrostatic potential in that middle, with spin–orbit coupling in the valence edge. It and the interface energy are means of the cell's two interfaces. The interface energy is against the bulk semiconductor and the strained contact, whose strain energy is the learned potential's, at the chemical potentials given, which are in the middle of any range that is left free, and against the pure element for any added atoms. That with no reservoir has each cell at the potentials that favour it least, of those that the two crystals allow. A relaxation has settled once its forces are under 0.12 eV/Å and the next step promises under 0.03 eV, or once they are under 0.35 eV/Å and two steps have gained under 0.03 eV.", "check_against_measurements": {"summary": "This method failed its comparison with measurements on such contacts. Against published barriers of 12 compound contacts on Si and Ge, half of them sputtered nitrides and most with one reading, it was 0.30 eV off (root mean square). The difference between two contacts was 0.36 eV off, which is worse than the 0.26 eV of predicting none, and had the right sign in only 7 of 18 pairs that differ by 0.2 eV or more. Three of the nitrides, including the worst miss, had an amorphous layer at the interface, which the calculation lacks, but it fails without them too. SiGe and interface energies are unchecked. So these values are this method's, and aren't known to be a real contact's.", "properties": {}}, "notes": ["every interface is clean and at 0 K; the search lets the outer 3 to 4 Å of each crystal mix, which for a reactive metal can take up most or all of the contact, as that may be only 11 Å thick", "the search is short and can miss the lowest arrangement, and the barriers have no image lowering or band bending", "the k-mesh is shifted to leave out the zone's centre, so states at a band's very edge aren't sampled; a negative barrier means that the Fermi level lies in the band, and its size is rough", "VASP supplied the band edges' small steps from the k-mesh to the true extrema, and the spin–orbit shift"], "caution": "Some of these results are doubtful; see the notes after them.", "electron_barrier_eV": 0.67, "hole_barrier_eV": 0.45, "hse06_band_gap_eV": 1.12, "interface_energy_J_per_m2": 0.37, "interface_energy_with_no_reservoir_J_per_m2": 0.66, "values_are": "means over the cells", "cells_without_a_result": 0, "barrier_standard_error_eV": 0.14, "barrier_standard_error_is": "from the 0.14 eV by which such a contact's cells usually scatter", "chemical_potentials_against_the_elements_eV": {"Si": 0.0, "V": -0.32, "Pt": -0.97}, "cells": [{"contact_face": "(110)", "contact_strains_percent": [-1.5, -1.5], "area_angstrom2": 62.8, "formula": "Pt19Si77V50", "electron_barrier_eV": 0.67, "hole_barrier_eV": 0.45, "interface_energy_J_per_m2": 0.37, "k_mesh": [4, 4, 1], "largest_force_eV_per_angstrom": 0.112, "relaxation_settled": true, "thickest_mixed_layer_angstrom": 1.6, "contact_atoms": 69, "contact_atoms_over_3.6_angstrom_from_the_semiconductors": 42, "structure_from_the_learned_potential": {"lattice_angstrom": [[3.846, 5.44, 0.0], [-7.693, 5.44, 0.0], [2.666, 0.463, 38.701]], "species": ["V", "V", "V", "V", "V", "V", "V", "V", "V", "V", "V", "V", "Pt", "Pt", "Pt", "Pt", "Si", "Si", "Si", "V", "Si", "Si", "Si", "Si", "Si", "Si", "Si", "Si", "Si", "Si", "Si", "Si", "Si", "Si", "Si", "Si", "Si", "Si", "Si", "Si", "Si", "Si", "Si", "Si", "Si", "Si", "Si", "Si", "Si", "Si", "Si", "Si", "Si", "Si", "Si", "Si", "Si", "Si", "Si", "Si", "Si", "Si", "Si", "Si", "Si", "Si", "Si", "Si", "Si", "Si", "Si", "Si", "Si", "Si", "Si", "Si", "Si", "Si", "Si", "Si", "Si", "Si", "Si", "Si", "Si", "Si", "Si", "Si", "Pt", "Si", "V", "Si", "Si", "Si", "Pt", "Pt", "Si", "Si", "V", "V", "V", "V", "V", "V", "V", "V", "V", "V", "V", "V", "Pt", "Pt", "Pt", "Pt", "V", "V", "V", "V", "V", "V", "V", "V", "V", "V", "V", "V", "Pt", "Pt", "Pt", "Pt", "V", "V", "V", "V", "V", "V", "V", "V", "V", "V", "V", "V", "Pt", "Pt", "Pt", "Pt"], "cartesian_positions_angstrom": [[-0.757, 7.951, -15.133], [3.096, 5.239, -15.127], [-3.642, 7.961, -15.09], [0.181, 5.2, -15.0], [-2.139, 3.905, -14.256], [-4.112, 5.264, -14.24], [-0.258, 2.583, -14.225], [-6.009, 6.638, -14.206], [-1.695, 6.564, -13.462], [2.111, 3.914, -13.449], [-2.619, 9.386, -13.454], [1.095, 6.485, -13.423], [-4.019, 3.152, -12.605], [-0.313, 0.584, -12.608], [-4.071, 7.28, -12.49], [-0.354, 4.482, -12.135], [-2.859, 5.092, -11.881], [1.136, 2.405, -11.801], [-1.717, 2.546, -11.757], [-5.594, 5.255, -11.582], [-4.081, 9.434, -11.315], [-2.026, 8.128, -11.253], [-0.013, 5.423, -9.901], [-1.941, 1.376, -9.691], [-5.857, 6.877, -9.669], [-3.844, 5.461, -9.632], [3.812, 5.401, -9.481], [-1.898, 6.776, -9.395], [-0.002, 4.128, -7.858], [-1.909, 2.734, -7.753], [-3.834, 4.082, -7.7], [1.899, 2.74, -7.704], [-3.841, 9.482, -7.592], [-1.898, 8.181, -7.566], [-1.9, 6.771, -5.719], [-5.777, 6.798, -5.78], [-1.927, 1.386, -5.798], [-3.84, 5.446, -5.774], [-0.016, 0.018, -5.735], [0.02, 5.414, -5.829], [-3.846, 4.08, -3.846], [-3.846, 9.519, -3.846], [0.0, 4.08, -3.846], [-1.923, 8.159, -3.846], [1.923, 2.72, -3.846], [-1.923, 2.72, -3.846], [-1.923, 6.8, -1.923], [-5.77, 6.8, -1.923], [-1.923, 1.36, -1.923], [-3.846, 5.44, -1.923], [0.0, 0.0, -1.923], [0.0, 5.44, -1.923], [-3.846, 4.08, 0.0], [-3.846, 9.519, 0.0], [0.0, 4.08, 0.0], [-1.923, 8.159, 0.0], [1.923, 2.72, 0.0], [-1.923, 2.72, 0.0], [-1.923, 6.8, 1.923], [-5.77, 6.8, 1.923], [-1.923, 1.36, 1.923], [-3.846, 5.44, 1.923], [0.0, 0.0, 1.923], [0.0, 5.44, 1.923], [-3.846, 4.08, 3.846], [-3.846, 9.519, 3.846], [0.0, 4.08, 3.846], [-1.923, 8.159, 3.846], [1.923, 2.72, 3.846], [-1.923, 2.72, 3.846], [-1.932, 6.826, 5.832], [-5.768, 6.777, 5.748], [-1.929, 1.361, 5.772], [-3.843, 5.429, 5.789], [-0.003, -0.001, 5.765], [-0.011, 5.461, 5.726], [0.02, 4.059, 7.58], [-3.853, 9.48, 7.666], [-1.922, 2.762, 7.678], [-3.86, 4.088, 7.74], [-5.781, 8.114, 7.679], [-1.927, 8.143, 7.844], [-0.052, 5.523, 9.368], [1.918, 6.83, 9.585], [-3.842, 5.469, 9.668], [-4.064, 10.603, 9.719], [-5.818, 6.81, 9.687], [-1.926, 6.863, 9.881], [-5.106, 8.738, 11.033], [0.332, 4.13, 11.148], [-0.093, 1.619, 11.54], [-3.95, 4.293, 11.715], [-2.867, 9.837, 11.782], [1.081, 7.224, 11.832], [-1.406, 7.774, 12.091], [-5.322, 6.344, 12.422], [-1.449, 3.702, 12.665], [2.367, 5.064, 12.7], [-2.795, 5.749, 13.286], [0.925, 2.98, 13.322], [-0.016, 5.668, 13.31], [-3.868, 8.362, 13.393], [-7.216, 5.674, 14.109], [-1.443, 1.657, 14.106], [-5.31, 4.327, 14.109], [-3.417, 3.009, 14.118], [-1.901, 7.108, 14.894], [-4.816, 7.048, 14.991], [1.938, 4.366, 15.017], [-0.984, 4.316, 15.004], [0.476, 6.38, 15.853], [-3.37, 9.107, 15.888], [0.477, 2.298, 15.872], [-3.367, 5.039, 15.842], [-1.937, 2.976, 16.72], [-5.773, 5.706, 16.717], [2.88, 5.717, 16.734], [-0.96, 8.424, 16.706], [0.473, 4.34, 17.573], [-3.367, 7.063, 17.57], [-5.296, 8.419, 17.582], [-1.449, 5.706, 17.56], [0.95, 7.061, 18.425], [-2.891, 9.782, 18.444], [-0.004, 1.627, 18.438], [-3.847, 4.356, 18.424], [-1.45, 3.665, 19.289], [-5.293, 6.386, 19.294], [2.396, 5.024, 19.297], [-1.445, 7.749, 19.286], [-0.006, 5.705, 20.146], [-3.85, 8.431, 20.151], [0.948, 2.978, 20.17], [-2.889, 5.708, 20.152], [-1.446, 1.622, 21.019], [-5.293, 4.348, 21.01], [-7.221, 5.707, 21.022], [-3.372, 2.993, 21.009], [-0.97, 4.333, 21.864], [-4.823, 7.066, 21.87], [1.919, 4.35, 21.872], [-1.928, 7.075, 21.865], [0.467, 6.388, 22.704], [-3.372, 9.105, 22.715], [0.47, 2.297, 22.762], [-3.367, 5.043, 22.712]]}, "structure_relaxed_in_r2scan": {"lattice_angstrom": [[3.846, 5.44, 0.0], [-7.693, 5.44, 0.0], [2.683, 0.443, 38.726]], "species": ["V", "V", "V", "V", "V", "V", "V", "V", "V", "V", "V", "V", "Pt", "Pt", "Pt", "Pt", "Si", "Si", "Si", "V", "Si", "Si", "Si", "Si", "Si", "Si", "Si", "Si", "Si", "Si", "Si", "Si", "Si", "Si", "Si", "Si", "Si", "Si", "Si", "Si", "Si", "Si", "Si", "Si", "Si", "Si", "Si", "Si", "Si", "Si", "Si", "Si", "Si", "Si", "Si", "Si", "Si", "Si", "Si", "Si", "Si", "Si", "Si", "Si", "Si", "Si", "Si", "Si", "Si", "Si", "Si", "Si", "Si", "Si", "Si", "Si", "Si", "Si", "Si", "Si", "Si", "Si", "Si", "Si", "Si", "Si", "Si", "Si", "Pt", "Si", "V", "Si", "Si", "Si", "Pt", "Pt", "Si", "Si", "V", "V", "V", "V", "V", "V", "V", "V", "V", "V", "V", "V", "Pt", "Pt", "Pt", "Pt", "V", "V", "V", "V", "V", "V", "V", "V", "V", "V", "V", "V", "Pt", "Pt", "Pt", "Pt", "V", "V", "V", "V", "V", "V", "V", "V", "V", "V", "V", "V", "Pt", "Pt", "Pt", "Pt"], "cartesian_positions_angstrom": [[-0.771, 7.972, -15.192], [3.084, 5.256, -15.203], [-3.67, 7.968, -15.126], [0.147, 5.195, -15.011], [-2.183, 3.915, -14.227], [-4.134, 5.253, -14.268], [-0.26, 2.568, -14.202], [-6.005, 6.635, -14.251], [-1.695, 6.543, -13.499], [2.078, 3.931, -13.498], [-2.629, 9.394, -13.483], [1.075, 6.489, -13.468], [-4.08, 3.144, -12.645], [-0.303, 0.547, -12.687], [-4.052, 7.285, -12.552], [-0.347, 4.498, -12.162], [-2.909, 5.086, -11.869], [1.156, 2.395, -11.825], [-1.727, 2.522, -11.781], [-5.643, 5.266, -11.581], [-4.138, 9.403, -11.347], [-2.063, 8.126, -11.239], [-0.001, 5.424, -9.911], [-1.927, 1.388, -9.678], [-5.843, 6.847, -9.659], [-3.805, 5.485, -9.606], [3.792, 5.365, -9.503], [-1.868, 6.79, -9.382], [0.004, 4.133, -7.857], [-1.901, 2.734, -7.737], [-3.828, 4.087, -7.698], [1.888, 2.725, -7.69], [-3.845, 9.473, -7.599], [-1.892, 8.185, -7.553], [-1.894, 6.773, -5.716], [-5.779, 6.784, -5.774], [-1.927, 1.385, -5.79], [-3.836, 5.445, -5.776], [-0.023, 0.009, -5.739], [0.023, 5.412, -5.83], [-3.846, 4.08, -3.846], [-3.846, 9.519, -3.846], [0.0, 4.08, -3.846], [-1.923, 8.159, -3.846], [1.923, 2.72, -3.846], [-1.923, 2.72, -3.846], [-1.923, 6.8, -1.923], [-5.77, 6.8, -1.923], [-1.923, 1.36, -1.923], [-3.846, 5.44, -1.923], [0.0, 0.0, -1.923], [0.0, 5.44, -1.923], [-3.846, 4.08, 0.0], [-3.846, 9.519, 0.0], [0.0, 4.08, 0.0], [-1.923, 8.159, 0.0], [1.923, 2.72, 0.0], [-1.923, 2.72, 0.0], [-1.923, 6.8, 1.923], [-5.77, 6.8, 1.923], [-1.923, 1.36, 1.923], [-3.846, 5.44, 1.923], [0.0, 0.0, 1.923], [0.0, 5.44, 1.923], [-3.846, 4.08, 3.846], [-3.846, 9.519, 3.846], [0.0, 4.08, 3.846], [-1.923, 8.159, 3.846], [1.923, 2.72, 3.846], [-1.923, 2.72, 3.846], [-1.932, 6.829, 5.833], [-5.758, 6.791, 5.744], [-1.919, 1.358, 5.778], [-3.841, 5.432, 5.777], [0.01, 0.005, 5.764], [-0.012, 5.465, 5.723], [0.02, 4.063, 7.575], [-3.829, 9.506, 7.668], [-1.921, 2.757, 7.683], [-3.857, 4.078, 7.71], [-5.762, 8.135, 7.658], [-1.923, 8.134, 7.846], [-0.062, 5.513, 9.376], [1.891, 6.83, 9.594], [-3.833, 5.451, 9.62], [-4.027, 10.67, 9.711], [-5.778, 6.834, 9.63], [-1.923, 6.863, 9.905], [-5.171, 8.706, 11.065], [0.301, 4.117, 11.142], [0.002, 1.596, 11.554], [-4.06, 4.353, 11.708], [-2.931, 9.849, 11.797], [1.077, 7.177, 11.837], [-1.458, 7.786, 12.149], [-5.305, 6.36, 12.553], [-1.43, 3.694, 12.622], [2.36, 5.077, 12.67], [-2.779, 5.708, 13.303], [0.928, 3.026, 13.378], [-0.033, 5.651, 13.329], [-3.876, 8.378, 13.438], [-7.243, 5.663, 14.122], [-1.448, 1.672, 14.096], [-5.307, 4.315, 14.137], [-3.395, 3.034, 14.045], [-1.909, 7.091, 14.924], [-4.83, 7.044, 15.072], [1.96, 4.403, 15.016], [-1.001, 4.27, 15.009], [0.457, 6.384, 15.861], [-3.374, 9.088, 15.919], [0.481, 2.285, 15.898], [-3.37, 5.023, 15.866], [-1.946, 2.953, 16.733], [-5.781, 5.67, 16.739], [2.885, 5.711, 16.749], [-0.948, 8.436, 16.706], [0.466, 4.343, 17.567], [-3.37, 7.056, 17.58], [-5.301, 8.419, 17.596], [-1.459, 5.699, 17.56], [0.953, 7.056, 18.434], [-2.895, 9.774, 18.465], [-0.006, 1.617, 18.456], [-3.852, 4.342, 18.445], [-1.45, 3.655, 19.298], [-5.298, 6.374, 19.309], [2.394, 5.02, 19.313], [-1.448, 7.734, 19.292], [-0.01, 5.698, 20.153], [-3.854, 8.419, 20.156], [0.949, 2.973, 20.158], [-2.884, 5.701, 20.156], [-1.446, 1.619, 21.032], [-5.294, 4.34, 21.012], [-7.224, 5.703, 21.033], [-3.366, 2.981, 21.013], [-0.958, 4.355, 21.875], [-4.794, 7.082, 21.887], [1.896, 4.311, 21.882], [-1.933, 7.058, 21.867], [0.473, 6.374, 22.71], [-3.38, 9.107, 22.713], [0.473, 2.294, 22.751], [-3.372, 5.021, 22.709]]}}], "notes_on_the_results": {"notes": ["in its cell the two crystals have mixed, so the interface isn't abrupt: the barrier there is that of the mixed layer found, and not of the contact's own crystal and face, and the interface energy includes the heat of that reaction, as far as this thin cell and short search let it go", "the search could add or remove atoms at the chemical potentials given, as if from a reservoir, and the interface energy includes what that gained; had the two crystals been their only source, with pure elements left over, the same cells would give 0.66 J/m², or less if those elements reacted in turn"]}, "run_times": ["structure search with the learned potential PET-MAD (146 atoms): 749 s on 16 vCPUs (AMD EPYC).", "r²SCAN relaxation in our DFT code (146 atoms): 423 s on 16 vCPUs (Intel Xeon).", "r²SCAN single point in our DFT code (146 atoms): 865 s on 16 vCPUs (AMD EPYC)."]}